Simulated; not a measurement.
{"formula": "La3Ni4", "space_group": "Immm", "property": "optical response and colour of a metal", "method": {"name": "r²SCAN", "program": "dft", "known_error": "In our tests on 21 metals, its reflectance near 633 nm missed the measured one by 4 percentage points in the median, but by 19 to 28 in copper, TiN and AuAl₂, and in an earlier test by 38 in VN."}, "notes": ["The spectrum is that of independent particles, without local fields or spin–orbit coupling. The free electrons' damping isn't calculated, but taken as 0.1 eV. The transitions between bands are smeared by 0.1 eV, and their lifetimes, which would smooth peaks and dips, are left out.", "A reflectance is a flat surface's at normal incidence, and the colour is that of its mirror reflection in daylight. They and ε are means over polarisations. The film is free-standing and has that mean ε, and the sunlight is AM1.5G. The sphere is far smaller than the wavelength, and a value for a range is a mean over photon energy.", "r²SCAN misplaces the f levels of La, so the transitions from or to them are unreliable.", "The lowest plasmon is taken as the first energy at which ε₁ rises through zero with an ε₂ under 2, or under 5 if that zero is sharp. The strongest peak of energy loss can lie far higher. Over 8 eV ε₁ often grazes zero, so the plasmon can be many eV wide, and another zero could have counted. Its energy hasn't been tested against measurement."], "structure": {"cell": {"a": 4.003, "b": 4.115, "c": 18.041}, "sites": [["La", "2a", 0, 0, 0], ["La", "4j", 0.5, 0, 0.3209], ["Ni", "4i", 0, 0, 0.4345], ["Ni", "4j", 0.5, 0, 0.1385]], "relaxed_in": "r²SCAN", "starting_structure": "a guess, made by putting other elements into another crystal's structure, and relaxing or resizing it with learned potentials"}, "values": {"unscreened_plasma_energy_of_free_electrons_eV": 3.31, "least_unscreened_plasma_energy_over_polarisations_eV": 2.46, "polarisation_of_plasmon_and_onset": "along b", "lowest_plasmon_eV": 10.18, "interband_onset_eV": null, "reflectance_percent": {"450 nm": 56, "550 nm": 60, "633 nm": 61, "650 nm": 62}, "permittivity_at_633_nm": {"ε1": -4.4, "ε2": 26}, "interband_ε2": {"0.5 eV": 70, "0.75 eV": 36, "1 eV": 28, "1.25 eV": 28, "1.5 eV": 32, "2 eV": 25, "3 eV": 15, "5 eV": 5.8}, "plasmonic_quality_−ε1/ε2_at_633_nm": 0.17, "colour_CIELAB": {"L*": 82, "a*": 0, "b*": 4, "C*": 4}, "sunlight_absorbed_by_an_opaque_piece_percent": 40, "daylight_through_a_10_nm_film_percent": 20, "width_of_hyperbolic_range_eV": 0.0, "absorption_of_a_small_sphere_in_water_um2_per_um3": {"400 to 700 nm": 14, "700 to 1350 nm": 4.4}, "mean_interband_ε2_from_800_to_2500_nm": 35}, "ground_state": {"method": "r²SCAN", "program": "dft", "energy_above_hull_meV_per_atom": 10, "magnetic_order": "none"}, "notes_on_the_results": {"notes": ["The free electrons' plasma energy is 3.31 eV (3.7 along a, 3.7 along b and 2.5 along c). The plasmon is given for light polarised along b, where the crystal conducts best. That polarisation's ε₁ first rises through zero at 1.11 eV, but with an ε₂ of 28 that is too damped to count as a plasmon. The lowest zero that is sharp, or has little loss, is the plasmon at 10.18 eV.", "For light polarised along b, the ε₂ of the transitions between bands is already over 1 at 0.3 eV, the lowest energy that is looked at, so no onset is given. A clear window, in which it stays under 1 just above the plasmon, is looked for only where the plasmon lies under 5 eV.", "At 633 nm, depending on the polarisation, it reflects 58% along a, 66% along b and 60% along c, a contrast of 7 points by the unrounded values.", "The absorption of a small sphere of it in water has no strong, clear peak between 0.5 and 5 eV, but rises to 98 μm² per μm³ by 5 eV. The sphere's plasmon needs ε₁ near −3.5 and a small ε₂.", "From 1.61 eV to 1.88 eV, ε₁ is negative for one polarisation and positive for another, and that is the widest of several such stretches. But to count as hyperbolic it has to be larger in size than ε₂ in both, and no such range is 0.05 eV wide. Within that stretch it comes nearest at 1.73 eV, where ε is 0.34 + 29i along a, −4.2 + 35i along b and 3.7 + 30i along c.", "The remaining notes are on the crystal's structure and ground state.", "Another structure of this formula, one from Alexandria in space group Cmcm, lies 5 meV per atom below the crystal."]}, "run_times": {"this_property": ["r²SCAN single point with independent-particle optics (7 atoms, 432 k-points, 108-point k-mesh for the optics, 154 bands, k·p interpolation between the k-points): 2.9 min on 4 vCPUs (AMD EPYC)."]}}